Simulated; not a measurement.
{"formula": "TiRu3O8", "space_group": "Immm", "property": "Bader charges", "method": {"name": "r²SCAN, with Bader's analysis of the density", "program": "our DFT code", "known_error": "In our tests on over 100 crystals, our DFT code's and VASP's mean charges of an element differed by 0.01 e in the median, and by about 0.3 e at most, in perchlorates, where our DFT code's match a calculation with all the electrons."}, "notes": ["Sites are numbered by element in the order of the structure's list, and are given only where an element's atoms differ by 0.05 e or more.", "A Bader charge is not an oxidation state: in a salt it's usually smaller, and in an alloy it also counts how the atoms share the space.", "Our own script averages the atoms' charges, and gives any maximum of the density on a bond between two like atoms of a non-metal or metalloid to those atoms.", "Electrons between the atoms, as in an electride, count as an atom's unless the density has a maximum there.", "The remaining notes are on the crystal's structure and ground state.", "Without a U, r²SCAN can turn an insulating oxide or halide with moments into a metal.", "r²SCAN can give a metal moments that are too large, or that the real one lacks, and can choose the wrong order."], "caution": "The crystal's structure or ground state is in some doubt; see the notes after the results.", "values": {"mean_charges_e": {"Ti": 2.34, "Ru": 1.91, "O": -1.01}, "charges_of_unlike_sites_e": {"Ru1": 1.86, "Ru2": 1.93, "O1": -1.01, "O2": -0.94, "O3": -1.04}, "mean_basin_volumes_Å3": {"Ti": 6.9, "Ru": 10.5, "O": 11.0}}, "structure": {"cell": {"a": 5.901, "b": 6.562, "c": 6.548}, "sites": [["Ti", "2a", 0, 0, 0], ["Ru", "2b", 0, 0.5, 0.5], ["Ru", "4f", 0.2579, 0.5, 0], ["O", "4g", 0, 0.3082, 0], ["O", "4h", 0, 0.2101, 0.5], ["O", "8m", 0.2402, 0, 0.2002]], "relaxed_in": "r²SCAN", "starting_structure": "an ordered model of a disordered alloy, made by putting other elements into a structure from the Materials Project or the Crystallography Open Database and relaxing it with the learned potential PET-OMat"}, "ground_state": {"method": "r²SCAN", "program": "our DFT code", "energy_above_hull_meV_per_atom": 43, "magnetic_order": "antiferromagnetic", "kind_of_order_is_decided_in_this_method": false}, "notes_on_the_results": {"notes": ["The remaining notes are on the crystal's structure and ground state.", "The magnetic order is undecided, since the lowest states are too close to rank with confidence.", "The ground state leaves out spin–orbit coupling, which is strong on Ru, and can change or remove the moments, and with them the order and any gap."]}, "run_times": {"this_property": ["Our DFT code, r²SCAN single point with Bader charges (24 atoms, 360 k-points, spin-polarised): 36 s on 16 vCPUs (AMD EPYC)."]}}